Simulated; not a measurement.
{"formula": "CeAc3N4", "space_group": "Pmn2_1", "property": "Bader charges", "method": {"name": "r²SCAN, with Bader's analysis of the density", "program": "our DFT code", "known_error": "In our tests on over 100 crystals, our DFT code's and VASP's mean charges of an element differed by 0.01 e in the median, and by about 0.3 e at most, in perchlorates, where our DFT code's match a calculation with all the electrons."}, "notes": ["A Bader charge is not an oxidation state: in a salt it's usually smaller, and in an alloy it also counts how the atoms share the space.", "Our own script averages the atoms' charges, and gives any maximum of the density on a bond between two like atoms of a non-metal or metalloid to those atoms.", "Electrons between the atoms, as in an electride, count as an atom's unless the density has a maximum there.", "The values leave out spin–orbit coupling.", "The remaining notes are on the crystal's structure and ground state.", "r²SCAN leaves the 4f electron of trivalent Ce at the Fermi level, which can make an insulator a metal. A partly filled 4f shell has several states in r²SCAN, and a calculation can end in one that is up to 0.1 eV per atom above the lowest.", "r²SCAN can give a metal moments that are too large, or that the real one lacks, and can choose the wrong order."], "caution": "The crystal's structure or ground state is in some doubt; see the notes after the results.", "structure": {"cell": {"a": 10.646, "b": 5.374, "c": 5.657}, "sites": [["Ce", "2a", 0, 0.2386, 0], ["Ac", "2a", 0, 0.7494, 0.4896], ["Ac", "4b", 0.2509, 0.2498, 0.4941], ["N", "2a", 0, 0.2456, 0.4071], ["N", "2a", 0, 0.7786, 0.9462], ["N", "4b", 0.2374, 0.2527, 0.9557]], "relaxed_in": "r²SCAN", "starting_structure": "a calculated one from the Alexandria database"}, "values": {"mean_charges_e": {"Ce": 1.79, "Ac": 1.91, "N": -1.88}, "mean_basin_volumes_Å3": {"Ce": 20.0, "Ac": 23.5, "N": 17.9}}, "ground_state": {"method": "r²SCAN", "program": "our DFT code", "energy_above_hull_meV_per_atom": 22, "magnetic_order": "antiferromagnetic", "kind_of_order_is_decided_in_this_method": false}, "notes_on_the_results": {"notes": ["The remaining notes are on the crystal's structure and ground state.", "The magnetic order is undecided, since the lowest states are too close to rank with confidence."]}, "run_times": {"this_property": ["Our DFT code, r²SCAN single point with Bader charges (32 atoms, 150 k-points, spin-polarised): 11 min on 16 vCPUs (Intel Xeon)."]}}